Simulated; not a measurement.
{"formula": "InGaO3", "space_group": "P6_3/mmc", "property": "formation and cohesive energy", "units": {"formation energy": "eV per atom", "cohesive energy": "eV per atom"}, "notes": ["The measured volume is a single paper's, mostly at room temperature, and other papers' can differ from it by 1 or 2%.", "These energies are for 0 K, without zero-point motion, and without spin–orbit coupling unless their method names it.", "The starting structure is a measured one from the Crystallography Open Database, with 10 atoms in the primitive cell.", "A method without structure_from relaxed the crystal itself. Its time sums all of its runs on this crystal, with any search of magnetic orders. A method with structure_from starts from that ground state, whose runs its time leaves out, and so does one with relaxed_again_from, which then relaxes the crystal by its own method. Runs on elements and free atoms, which many crystals share, are mostly left out too. Machines differ, so like runs' times can differ severalfold. K-points are counted before symmetry."], "calculated": {"the local density approximation": [{"method": "LDA", "program": "our DFT code", "notes": ["Its PAW files were made for PBE, and in tests two programs' LDA formation energies typically differed by 0.01 eV per atom, and by 0.02 in oxides."], "values": {"formation energy": -2.039}, "volume_above_measured_percent": -1.9, "vCPU_hours": 0.029, "longest_run": "Our DFT code, LDA single point (10 atoms, 98 k-points, spin-polarised): 6 s on 4 vCPUs (AMD EPYC)"}], "GGAs": [{"method": "BLYP", "program": "our DFT code", "values": {"formation energy": -1.689}, "volume_above_measured_percent": 7.9, "vCPU_hours": 0.033, "longest_run": "Our DFT code, BLYP relaxation (10 atoms, 98 k-points, 6 steps): 7 s on 4 vCPUs (AMD EPYC)"}, {"method": "PBE", "program": "VASP 6.6.1", "values": {"formation energy": -1.685}, "volume_above_measured_percent": 4.9}, {"method": "PBE", "program": "our DFT code", "values": {"formation energy": -1.687}, "volume_above_measured_percent": 4.8, "vCPU_hours": 0.027, "longest_run": "Our DFT code, PBE relaxation (10 atoms, 98 k-points, 6 steps): 6 s on 4 vCPUs (AMD EPYC)"}, {"method": "PBEsol", "program": "our DFT code", "values": {"formation energy": -1.793}, "volume_above_measured_percent": 1.1, "vCPU_hours": 0.029, "longest_run": "Our DFT code, PBEsol single point (10 atoms, 98 k-points, spin-polarised): 6 s on 4 vCPUs (AMD EPYC)"}, {"method": "PBEsol", "program": "VASP 6.6.1", "values": {"formation energy": -1.795}, "volume_above_measured_percent": 1.3}, {"method": "revPBE", "program": "our DFT code", "values": {"formation energy": -1.537}, "volume_above_measured_percent": 6.8, "vCPU_hours": 0.033, "longest_run": "Our DFT code, revPBE relaxation (10 atoms, 98 k-points, 6 steps): 7 s on 4 vCPUs (AMD EPYC)"}, {"method": "RPBE", "program": "our DFT code", "values": {"formation energy": -1.525}, "volume_above_measured_percent": 7.6, "vCPU_hours": 0.032, "longest_run": "Our DFT code, RPBE relaxation (10 atoms, 98 k-points, 6 steps): 7 s on 4 vCPUs (AMD EPYC)"}], "GGAs with dispersion forces": [{"method": "BEEF-vdW", "program": "VASP 6.6.1", "values": {"formation energy": -1.695}, "volume_above_measured_percent": 5.9}, {"method": "optB86b-vdW", "program": "VASP 6.6.1", "values": {"formation energy": -1.859}, "volume_above_measured_percent": 2.8}, {"method": "optB88-vdW", "program": "VASP 6.6.1", "values": {"formation energy": -1.898}, "volume_above_measured_percent": 3.9}, {"method": "PBE+D3", "program": "our DFT code", "values": {"formation energy": -1.767}, "volume_above_measured_percent": 3.1, "vCPU_hours": 0.032, "longest_run": "Our DFT code, PBE+D3 relaxation (10 atoms, 98 k-points, 5 steps): 7 s on 4 vCPUs (AMD EPYC)"}, {"method": "rev-vdW-DF2", "program": "VASP 6.6.1", "values": {"formation energy": -1.838}, "volume_above_measured_percent": 3.1}, {"method": "revPBE+D3", "program": "our DFT code", "values": {"formation energy": -1.696}, "volume_above_measured_percent": 3.3, "vCPU_hours": 0.032, "longest_run": "Our DFT code, revPBE+D3 relaxation (10 atoms, 98 k-points, 5 steps): 7 s on 4 vCPUs (AMD EPYC)"}, {"method": "rVV10", "program": "VASP 6.6.1", "values": {"formation energy": -1.845}, "volume_above_measured_percent": 6.2}, {"method": "vdW-DF-cx", "program": "VASP 6.6.1", "values": {"formation energy": -1.819}, "volume_above_measured_percent": 1.9}, {"method": "vdW-DF2", "program": "VASP 6.6.1", "values": {"formation energy": -1.823}, "volume_above_measured_percent": 10.4}, {"method": "vdW-DF3-opt2", "program": "VASP 6.6.1", "values": {"formation energy": -1.872}, "volume_above_measured_percent": 2.7}], "meta-GGAs": [{"method": "LAK", "program": "VASP 6.6.1", "values": {"formation energy": -2.06}, "volume_above_measured_percent": 3.6}, {"method": "MS2", "program": "VASP 6.6.1", "values": {"formation energy": -1.785}, "volume_above_measured_percent": 1.2}, {"method": "revTPSS", "program": "VASP 6.6.1", "notes": ["In our tests this functional took one or more elements, which it isn't run on, to energies that seem too low by over 0.1 eV per atom. A compound could do the same."], "values": {"formation energy": -1.759}, "volume_above_measured_percent": 2.6}, {"method": "r²SCAN", "program": "our DFT code", "values": {"formation energy": -1.971, "cohesive energy": 4.72}, "volume_above_measured_percent": 0.7, "vCPU_hours": 0.041, "longest_run": "Our DFT code, r²SCAN single point with band energies (10 atoms, 98 k-points, bands at 8 k-points): 11 s on 4 vCPUs (AMD EPYC 7R43)"}, {"method": "r²SCAN", "program": "VASP 6.6.1", "values": {"formation energy": -1.963, "cohesive energy": 4.69}, "volume_above_measured_percent": 1.0}, {"method": "r²SCAN", "program": "ABINIT 10.8.3", "notes": ["With this program's PAW files, the formation energies of some oxides, nitrides and fluorides lay 0.04 to 0.07 eV per atom from another program's in tests."], "values": {"formation energy": -1.958}, "volume_above_measured_percent": 0.7}, {"method": "r²SCAN+D3", "program": "our DFT code", "values": {"formation energy": -2.011}, "volume_above_measured_percent": 0.0, "vCPU_hours": 0.047, "longest_run": "Our DFT code, r²SCAN+D3 single point (10 atoms, 98 k-points, spin-polarised): 12 s on 4 vCPUs (AMD EPYC)"}, {"method": "r²SCAN+D4", "program": "our DFT code", "values": {"formation energy": -2.023}, "volume_above_measured_percent": 0.0, "vCPU_hours": 0.042, "longest_run": "Our DFT code, r²SCAN+D4 single point with band energies (10 atoms, 98 k-points, bands at 70 k-points): 9 s on 4 vCPUs (AMD EPYC)"}, {"method": "r²SCAN+rVV10", "program": "our DFT code", "values": {"formation energy": -2.034, "cohesive energy": 4.88}, "volume_above_measured_percent": 0.0, "vCPU_hours": 0.043, "longest_run": "Our DFT code, r²SCAN+rVV10 single point (10 atoms, 98 k-points, spin-polarised): 9 s on 4 vCPUs (AMD EPYC)"}, {"method": "SCAN", "program": "VASP 6.6.1", "values": {"formation energy": -1.944}, "volume_above_measured_percent": 0.5}], "hybrid functionals": [{"method": "B3LYP", "program": "our DFT code", "values": {"formation energy": -1.839}, "volume_above_measured_percent": 3.2, "vCPU_hours": 0.19, "longest_run": "Our DFT code, B3LYP relaxation (10 atoms, 72 k-points, 5 steps): 20 s on 16 vCPUs (AMD EPYC)"}, {"method": "HSE06", "program": "our DFT code", "values": {"formation energy": -1.795}, "volume_above_measured_percent": 0.5, "vCPU_hours": 0.19, "longest_run": "Our DFT code, HSE06 relaxation (10 atoms, 72 k-points, 5 steps): 16 s on 16 vCPUs (AMD EPYC)"}, {"method": "HSE06", "program": "VASP 6.6.1", "values": {"formation energy": -1.792}, "volume_above_measured_percent": 0.7}, {"method": "HSE06+D3", "program": "our DFT code", "values": {"formation energy": -1.871}, "volume_above_measured_percent": -1.4, "vCPU_hours": 0.18, "longest_run": "Our DFT code, HSE06+D3 relaxation (10 atoms, 72 k-points, 5 steps): 16 s on 16 vCPUs (AMD EPYC)"}, {"method": "HSEsol", "program": "our DFT code", "values": {"formation energy": -1.886}, "volume_above_measured_percent": -1.9, "vCPU_hours": 0.63, "longest_run": "Our DFT code, HSEsol relaxation (10 atoms, 72 k-points, 5 steps): 97 s on 16 vCPUs (AMD EPYC)"}, {"method": "PBE0", "program": "our DFT code", "values": {"formation energy": -1.815}, "volume_above_measured_percent": 0.4, "vCPU_hours": 0.2, "longest_run": "Our DFT code, PBE0 relaxation (10 atoms, 72 k-points, 5 steps): 22 s on 16 vCPUs (AMD EPYC)"}, {"method": "r²SCAN0", "program": "our DFT code", "values": {"formation energy": -2.008}, "volume_above_measured_percent": -1.6, "vCPU_hours": 0.29, "longest_run": "Our DFT code, r²SCAN0 relaxation (10 atoms, 72 k-points, 5 steps): 28 s on 16 vCPUs (AMD EPYC)"}, {"method": "r²SCANh", "program": "our DFT code", "values": {"formation energy": -1.985}, "volume_above_measured_percent": -0.3, "vCPU_hours": 0.21, "longest_run": "Our DFT code, r²SCANh relaxation (10 atoms, 72 k-points, 5 steps): 26 s on 16 vCPUs (Intel Xeon)"}]}, "without_a_value": [{"methods": ["AM05 in VASP"], "why": "It ran, and gave no value of this that we count. Its report says: Elemental O couldn't be calculated in AM05, so there is no formation energy."}, {"methods": ["r²SCAN-L in VASP"], "why": "Our set-up doesn't run it."}, {"methods": ["OFR2 in VASP"], "why": "Our set-up doesn't run it."}], "notes_on_the_results": {"notes_on_several_methods": [{"methods": ["PBE+D3", "revPBE+D3", "rVV10", "r²SCAN+D3", "r²SCAN+D4", "HSE06+D3"], "note": "Its formation energy is from fcc In (space group Fm-3m, not its usual form), α-Ga (space group Cmce) and O₂ molecules."}]}}